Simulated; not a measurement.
{"formula": "LaAgOTe", "space_group": "P4/nmm", "property": "effective masses", "method": {"name": "r²SCAN without spin–orbit coupling or phonons, as the bare bands' conductivity masses, averaged over each edge's carriers at 300 K", "program": "The DFT code and BoltzTraP2 26.3.1", "known_error": "In our tests against HSE06 with spin–orbit coupling, r²SCAN's mean masses were 8% off for the electrons of 12 semiconductors and 13% off for the holes of nine, which were mostly too light."}, "notes": ["A carrier's mass is the harmonic mean over directions.", "The distance to the next band is the least at one k-point, among the states within 0.1 eV of the edge.", "Spin–orbit coupling on its heavy atoms can change the masses markedly.", "Coordinates of k are in the reciprocal axes of the conventional cell.", "The remaining notes are on the crystal's structure and ground state.", "r²SCAN puts Cu's and Ag's filled d levels too high, so such a compound's gap is typically 0.6 to 1.1 eV too narrow, and can close.", "With spin–orbit coupling a gap in r²SCAN is usually too narrow, so it needn't be nearer the real one than the gap without."], "values": {"electron_mass_mₑ": 1.1, "electron_masses_by_direction_mₑ": {"in the ab plane": 1.3, "along c": 0.84}, "electron_density_of_states_mass_mₑ": 4.5, "effective_density_of_conduction_states_at_300_K_per_cm3": 2.4e+20, "conduction_bottom_at": "near k = (0.39, 0.38, 0)", "distance_to_the_next_conduction_band_eV": 0.0, "hole_mass_mₑ": 0.51, "hole_masses_by_direction_mₑ": {"in the ab plane": 0.38, "along c": 1.4}, "hole_density_of_states_mass_mₑ": 1.6, "effective_density_of_valence_states_at_300_K_per_cm3": 5.2e+19, "valence_top_at": "Γ", "distance_to_the_next_valence_band_eV": 0.0}, "structure": {"origin_choice": 2, "cell": {"a": 4.236, "c": 9.983}, "sites": [["Ag", "2a", 0.75, 0.25, 0], ["La", "2c", 0.25, 0.25, 0.3838], ["O", "2b", 0.75, 0.25, 0.5], ["Te", "2c", 0.25, 0.25, 0.802]], "relaxed_in": "r²SCAN", "starting_structure": "a calculated one, made by putting other elements into a structure from the Materials Project or the Crystallography Open Database and relaxing it with the learned potential PET-OMat"}, "ground_state": {"method": "r²SCAN", "program": "dft", "energy_above_hull_meV_per_atom": 0, "magnetic_order": "none"}, "notes_on_the_results": {"notes": ["The conduction band comes within 0.02 eV of its bottom at Γ too.", "Two bands meet at the valence top."]}, "run_times": {"this_property": ["r²SCAN single point with band energies, 2 runs (8 atoms, 64 k-points): 6 s (bands at 2 k-points) and 10 s (bands at 40 k-points) on 4 vCPUs (AMD EPYC).", "r²SCAN single point with band energies, 5 runs (8 atoms, 64 k-points): from 8 s to 11 s (both of those: bands at 320 k-points) on 16 vCPUs (AMD EPYC), summing to 50 s.", "BoltzTraP2, band interpolation and Boltzmann transport (8 atoms, 4 bands, 726 irreducible k-points): 17 s on 4 vCPUs (Intel Xeon).", "Together these used 16 vCPU-minutes."]}}